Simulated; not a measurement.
{"formula": "MgZr2In2", "space_group": "P4/mbm", "property": "orbital make-up of the electronic states", "method": {"name": "r²SCAN, with Löwdin's projections of the states", "program": "our DFT code", "known_error": "In our tests on 61 crystals, our DFT code and VASP agreed within 0.05 eV on a centre and 1 point on a share nine times in ten, but another choice of orbitals often changes a share by 10 to 60% of itself, and typically moves a centre by 0.1 eV, or by 0.3 for an early metal's d and 0.7 for a metal's p."}, "notes": ["Our DFT code projects the states on free atoms' orbitals, made orthogonal by Löwdin's method, and our own script averages over energy, so counts and shares are approximate.", "A shell's centre is the mean energy of the middle 80% of its filled states, over all its element's atoms, and its marks are the means around their 10% and 90% points. Its count includes its share of the bonds, so a formally empty shell has one too.", "Energies are from the Fermi level, and states are counted down to −17 eV. A shell may have gaps between its marks, so its centre is a mean and needn't be a level. Weight in a distant band can pull a mark far out, and the centre too.", "Densities of states are of both spins, and are converged to about 5%, except beside narrow peaks and in dips. Those at the Fermi level are averaged over about 0.1 eV, so beside a steep edge they take in its tail.", "The rest of the states lies in shells that aren't named, such as most elements' outer s, or in no orbital, as between the atoms. Most metals' empty p shells aren't projected on, so their neighbours' counts and shares take in part of that weight.", "These states are calculated without spin–orbit coupling, which would split In 5p."], "values": {"filled_shells": {"Zr 4d": {"electrons_per_atom": 3.2, "centre_eV": -1.54, "lower_mark_eV": -4.6, "upper_mark_eV": -0.4}, "In 5s": {"electrons_per_atom": 1.2, "centre_eV": -6.18, "lower_mark_eV": -8.0, "upper_mark_eV": -3.1}, "In 5p": {"electrons_per_atom": 2.7, "centre_eV": -2.42, "lower_mark_eV": -5.5, "upper_mark_eV": -0.8}}, "states_at_the_fermi_level_per_eV_per_atom": 0.43, "mean_states_per_eV_per_atom_in_ranges_from_the_fermi_level": {"−1.5 to 0 eV": 0.75, "−0.3 to 0 eV": 0.41, "0 to 0.3 eV": 0.44, "0 to 1.5 eV": 0.74}, "shares_at_the_fermi_level_percent": {"Zr 4d": 78, "In 5p": 17, "the rest": 5}, "states_at_the_fermi_level_per_eV_per_atom_of_its_element": {"Zr 4d": 0.83, "In 5s": 0.004, "In 5p": 0.18}}, "structure": {"cell": {"a": 7.474, "c": 4.076}, "sites": [["Mg", "2a", 0, 0, 0], ["Zr", "4h", 0.1738, 0.6738, 0.5], ["In", "4g", 0.3692, 0.8692, 0]], "relaxed_in": "r²SCAN", "starting_structure": "a calculated one from the Alexandria database"}, "ground_state": {"method": "r²SCAN", "program": "our DFT code", "energy_above_hull_meV_per_atom": 114, "magnetic_order": "none"}, "notes_on_the_results": {"notes": ["Within 1.5 eV of the Fermi level the density of states, per eV and atom and averaged over about 0.1 eV, is highest (1.19) at +0.70 eV. It stays above half of that from +0.33 to +1.13 eV. Within 1.5 eV of the Fermi level it is lowest (0.29) at the upper end of that range."]}, "run_times": {"this_property": ["Our DFT code, r²SCAN single point with density of states (10 atoms, 225 k-points, 1,296-point k-mesh for the density of states): 14 s on 16 vCPUs (AMD EPYC)."]}}